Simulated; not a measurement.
{"formula": "Cs6Au2HCl3", "space_group": "C2/m", "property": "Bader charges", "method": {"name": "r²SCAN+rVV10, with Bader's analysis of the density", "program": "our DFT code", "known_error": "In our tests on over 100 crystals, our DFT code's and VASP's mean charges of an element differed by 0.01 e in the median, and by about 0.3 e at most, in perchlorates, where our DFT code's match a calculation with all the electrons."}, "notes": ["A Bader charge is not an oxidation state: in a salt it's usually smaller, and in an alloy it also counts how the atoms share the space.", "Our own script averages the atoms' charges, and gives any maximum of the density on a bond between two like atoms of a non-metal or metalloid to those atoms.", "The values leave out spin–orbit coupling.", "The remaining notes are on the crystal's structure and ground state.", "In our tests on compounds of Rh, Ir, Pd, Pt or Au with oxygen or a halogen, the gap in r²SCAN+rVV10 was typically 30 to 50% narrower than HSE06's, which may itself be too wide."], "values": {"mean_charges_e": {"Cs": 0.81, "Au": -0.78, "H": -0.77, "Cl": -0.85}, "mean_basin_volumes_Å3": {"Cs": 40.6, "Au": 49.1, "H": 25.0, "Cl": 39.6}}, "structure": {"cell": {"a": 8.466, "b": 14.643, "c": 8.505, "beta": 109.44}, "sites": [["Cs", "4i", 0.2281, 0, 0.748], ["Cs", "8j", 0.24, 0.1573, 0.2497], ["Au", "4g", 0, 0.3351, 0], ["H", "2a", 0, 0, 0], ["Cl", "2d", 0, 0.5, 0.5], ["Cl", "4h", 0, 0.1736, 0.5]], "relaxed_in": "r²SCAN+rVV10", "starting_structure": "a calculated one from the Alexandria database"}, "ground_state": {"method": "r²SCAN+rVV10", "program": "our DFT code", "energy_above_hull_meV_per_atom": 70, "magnetic_order": "none"}, "notes_on_the_results": {"notes": ["The basins leave out 2% of the cell, where the density is under 0.001 electrons per bohr³."]}, "run_times": {"this_property": ["Our DFT code, r²SCAN+rVV10 single point with Bader charges (12 atoms, 84 k-points): 16 s on 16 vCPUs (Intel Xeon)."]}}